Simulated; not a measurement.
{"formula": "SrSi7N10", "space_group": "Pc", "property": "refractive index and optical absorption", "method": {"name": "r²SCAN by independent particles, moved to HSE06's gap, without excitons, local fields, phonons or spin–orbit coupling", "program": "dft", "known_error": "In our tests on 54 crystals with direct gaps over 1.2 eV, it missed the refractive index measured below the gap by 3% on average, while Abbe numbers were about a quarter too high, and absorption near the edge was often only half the measured."}, "notes": ["The remaining notes are on the crystal's structure and ground state.", "The gap in r²SCAN is typically 20 to 30% too narrow, by our tests."], "values": {"refractive_index_at_long_wavelengths": 1.95, "electronic_permittivity": 3.78, "refractive_index_at_589_nm": 1.98, "refractive_index_at_589_nm_by_polarisation": {"at 27° from c": 1.97, "along b": 1.97, "at 11° from a": 1.99}, "birefringence_at_long_wavelengths": 0.015, "birefringence_at_589_nm": 0.016, "abbe_number": 45, "onset_of_direct_absorption_at_1_per_μm_eV": 5.94, "onset_above_band_gap_eV": 0.61, "onset_of_direct_absorption_at_10_per_μm_eV": 6.27, "direct_absorption_at_589_nm_per_μm": 0, "efficiency_of_an_ideal_solar_cell_0.5_μm_thick_by_direct_absorption_percent": 0.0}, "structure": {"cell": {"a": 6.835, "b": 6.729, "c": 9.61, "beta": 106.11}, "sites": [["Sr", "2a", 0.005, 0.0507, 0.0054], ["Si", "2a", 0.1015, 0.3761, 0.3556], ["Si", "2a", 0.2852, 0.3654, 0.6721], ["Si", "2a", 0.4121, 0.0258, 0.3372], ["Si", "2a", 0.467, 0.3708, 0.9773], ["Si", "2a", 0.5972, 0.0267, 0.649], ["Si", "2a", 0.6548, 0.3805, 0.2811], ["Si", "2a", 0.8419, 0.395, 0.5913], ["N", "2a", 0.0635, 0.3821, 0.532], ["N", "2a", 0.2037, 0.156, 0.3335], ["N", "2a", 0.2471, 0.416, 0.8405], ["N", "2a", 0.3827, 0.1317, 0.6879], ["N", "2a", 0.4524, 0.4619, 0.1411], ["N", "2a", 0.5043, 0.1175, 0.9931], ["N", "2a", 0.6319, 0.1298, 0.3006], ["N", "2a", 0.6644, 0.4986, 0.4406], ["N", "2a", 0.7952, 0.1659, 0.6437], ["N", "2a", 0.872, 0.422, 0.2263]], "relaxed_in": "r²SCAN", "starting_structure": "a calculated one from the Materials Project"}, "ground_state": {"method": "r²SCAN", "program": "dft", "energy_above_hull_meV_per_atom": 16, "magnetic_order": "none"}, "notes_on_the_results": {"notes": ["Every transition is moved up by 0.78 eV, which makes the least direct gap 5.54 eV, as in HSE06. The band gap in HSE06 is 5.32 eV, and without phonons nothing is absorbed between the two.", "The transition across r²SCAN's least direct gap, at Γ, is weak: its Kane energy 2|p|²/m is 0.08 eV, as a mean over polarisations. The first transition at that point whose mean Kane energy is 1 eV or more lies 0.72 eV higher.", "Direct absorption that is under 1 per μm, but can still matter in a thick piece, begins at the least direct gap of 5.54 eV.", "Some polarisation reaches 1 per μm at 5.77 eV, and at 6.00 eV all of them do, a spread of 0.24 eV. The first polarisation lies nearly perpendicular to the ab plane and the last at 27° from a, 58° apart.", "Up to 13 eV, the mean ε₂, smoothed, has peaks of 4.2 at 8.6 eV and 5.3 at 11.4 eV.", "The onsets share the error of HSE06's gap. In our tests on crystals other than halides to which it gave 4 to 6 eV, HSE06 missed 14 measured band gaps by 0.4 eV on average, nearly always too narrow, and 28 edges of absorption by as much, either way."]}, "run_times": {"this_property": ["HSE06 single point with band energies (36 atoms, 12 k-points, bands at 1 k-point): 32 s on 16 vCPUs (AMD EPYC).", "r²SCAN single point with independent-particle optics, 2 runs (36 atoms, 48 k-points): 19 s (1 k-point for the optics, 73 empty bands) and 6.0 min (107 empty bands) on 16 vCPUs (AMD EPYC).", "Together these used 1.8 vCPU-hours."]}}